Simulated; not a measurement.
{"formula": "Ba3CeS7", "space_group": "Imm2", "property": "relaxed structure and formation energy", "method": {"name": "r²SCAN+rVV10", "program": "dft", "known_error": "On compounds with a large volume per atom in our tests, it missed measured formation enthalpies by 0.06 eV per atom and volumes by 1.7% on average. Its competing phases and elements may have used any of our builds. Put on one zero, their energies agreed within 0.13 meV per atom in nine of ten, but about one magnetic run in fifty ended in another state."}, "notes": ["A learned potential took the relaxation's first steps, and DFT finished it. No distortion of lower symmetry was looked for, except any that an order of spins or orbitals brings, so the crystal may be unstable against one.", "The hull is built from a list of measured and predicted phases of these elements, in the same method. Most of those were relaxed by a learned potential and then loosely by DFT, which in a few left the potential's cell as it was.", "A label such as Ba1 counts that element's sites, in the structure's order.", "The formation energy is relative to bcc Ba, fcc Ce and orthorhombic S₈.", "Our list of phases has no other structure of this formula, so none was compared.", "r²SCAN leaves the 4f electron of trivalent Ce at the Fermi level, which can make an insulator a metal. A partly filled 4f shell has several states in r²SCAN, and a calculation can end in one that is up to 0.1 eV per atom above the lowest.", "The gap in r²SCAN+rVV10 is typically 20 to 30% too narrow, by our tests."], "caution": "Some of these results are doubtful; see the notes after them.", "values": {"formation_energy_eV_per_atom": -1.967, "energy_above_hull_meV_per_atom": 6, "cohesive_energy_eV_per_atom": 4.93, "band_gap_eV": 1.19, "gap_is_direct": false, "least_direct_gap_eV": 1.24, "density_g_per_cm3": 4.25, "volume_Å3_per_atom": 27.6, "magnetic_order": "none", "dimensions_of_bonding": 3, "is_polar": true, "nearest_neighbours_Å": {"S–S": 2.08, "Ce–S": 2.77, "Ba–S": 3.14}, "neighbours": {"Ba1": "9 S at 3.15 to 3.28 Å", "Ba2": "9 S at 3.14 to 3.82 Å", "Ce": "8 S at 2.77 to 2.90 Å", "S1": "2 Ce at 2.83 Å (159° apart) and 3 Ba (2 at 3.15 and 1 at 3.25 Å)", "S2": "1 S at 2.08 Å, 1 Ce at 2.84 Å and 3 Ba (2 at 3.19 and 1 at 3.21 Å)", "S3": "1 Ce at 2.77 Å and 4 Ba (2 at 3.14, 1 at 3.15 and 1 at 3.28 Å)", "S4": "1 S at 2.09 Å, 1 Ce at 2.90 Å and 5 Ba (2 at 3.15, 1 at 3.46 and 2 at 3.82 Å)"}, "lowest_mixture_of_other_formulas": [{"formula": "Ba2CeS6", "space_group": "P4_2/nmc", "share_of_atoms": 0.818, "formation_energy_eV_per_atom": -1.866, "structure_is_by_analogy": true}, {"formula": "BaS", "space_group": "Fm-3m", "share_of_atoms": 0.182, "formation_energy_eV_per_atom": -2.448, "structure_is_from": "the Materials Project"}], "energy_above_that_mixture_meV_per_atom": 6}, "structure": {"cell": {"a": 5.559, "b": 11.984, "c": 9.113}, "sites": [["Ba", "2a", 0, 0, 0], ["Ba", "4d", 0, 0.2585, 0.2958], ["Ce", "2b", 0, 0.5, 0.9132], ["S", "2a", 0, 0, 0.3568], ["S", "4c", 0.3127, 0, 0.7034], ["S", "4d", 0, 0.271, 0.951], ["S", "4d", 0, 0.4129, 0.6169]], "relaxed_in": "r²SCAN+rVV10", "before_relaxation": {"source": "a calculated one, made by putting other elements into a structure from the Materials Project or the Crystallography Open Database and relaxing it with the learned potential PET-OMat", "space_group": "Imm2", "cell": {"a": 5.634, "b": 12.119, "c": 9.243}, "sites": [["Ba", "2a", 0, 0, 0], ["Ba", "4d", 0, 0.2582, 0.2961], ["Ce", "2b", 0, 0.5, 0.9146], ["S", "2a", 0, 0, 0.3552], ["S", "4c", 0.3149, 0, 0.703], ["S", "4d", 0, 0.272, 0.952], ["S", "4d", 0, 0.414, 0.6196]]}}, "notes_on_the_results": {"notes": ["Through its 9 S, Ba1 shares faces with 6 Ba and 2 Ce, edges with 2 Ba, and corners with 4 Ba and 4 Ce. Through its 9 S, Ba2 shares faces with 3 Ba and 3 Ce, edges with 7 Ba, and corners with 3 Ba and 1 Ce. Through its 8 S, Ce shares faces with 8 Ba, and corners with 6 Ba and 2 Ce.", "No moments survive from a start with parallel spins.", "The band gap is indirect, from the zone-boundary point k = (0, 1, 0) to the zone-boundary point k = (0.5, 0.5, 0.5). The least direct gap lies at a point near k = (0, 0, 0.75). Here k is in the reciprocal axes of the conventional cell.", "Its Ce comes out tetravalent, with no moment, which is doubtful in a compound without N, O, F or Cl: in our tests Ce was trivalent in all 30 such compounds that had a gap and a measured structure, though most of their formulas ask for that. So the real crystal, if it exists, may have moments on Ce, and then a narrower gap or none, whatever the method's usual error."]}, "run_times": {"relaxation_and_ground_state": ["r²SCAN+rVV10 single point, 2 runs (11 atoms): 12 s (32 k-points, spin-polarised) and 30 s (144 k-points) on 4 vCPUs.", "r²SCAN+rVV10 relaxation (11 atoms, 32 k-points, 6 steps): 17 s on 4 vCPUs (AMD EPYC).", "r²SCAN+rVV10 single point with band energies (11 atoms, 32 k-points, bands at 56 k-points): 23 s on 16 vCPUs (AMD EPYC).", "r²SCAN+rVV10 single point with band energies (11 atoms, 32 k-points, bands at 27 k-points): 25 s on 4 vCPUs (Intel Xeon).", "Together these used 12 vCPU-minutes."]}}